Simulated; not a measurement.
{"formula": "RbGe3As3", "space_group": "Pnma", "property": "point defect", "of": {"defect": "Sn on As's site", "site": ["As", "4c", 0.0409, 0.25, 0.8663]}, "method": {"name": "HSE06 supercell at one k-point, with the atoms held where r²SCAN+rVV10 left them after a search in PBEsol, and corrected for its size", "program": "VASP 6.6.1, with our DFT code for the band gap and the permittivities, and pydefect 0.10.1 for the correction"}, "notes": ["Only the nearest neighbours are listed, so longer bonds may be left out."], "caution": "Some of these results are doubtful; see the notes after them.", "structure": {"cell": {"a": 9.999, "b": 3.823, "c": 19.118}, "sites": [["Rb", "4c", 0.2265, 0.25, 0.0424], ["Ge", "4c", 0.0181, 0.25, 0.6336], ["Ge", "4c", 0.311, 0.25, 0.342], ["Ge", "4c", 0.4117, 0.25, 0.7446], ["As", "4c", 0.0409, 0.25, 0.8663], ["As", "4c", 0.1156, 0.25, 0.4164], ["As", "4c", 0.2406, 0.25, 0.2209]], "relaxed_in": "r²SCAN+rVV10", "starting_structure": "a calculated one from the Materials Project"}, "values": {"host_band_gap_eV": 1.22, "stable_charges": [0, -1], "transition_levels": [{"charges": "0/-1", "above_valence_band_eV": null, "below_conduction_band_eV": null}]}, "ground_state": {"method": "r²SCAN+rVV10", "program": "our DFT code", "energy_above_hull_meV_per_atom": 0, "magnetic_order": "none"}, "notes_on_the_results": {"notes": ["Charges from +1 to −1 were calculated, in a supercell of 84 atoms whose images lie 10.0 Å apart. There, at one mean-value k-point, away from Γ, VASP relaxed ten defect structures with PBEsol, and then, with r²SCAN+rVV10, the best at each charge that the defect held. A relaxation stops, often at its first step in the second functional, once it is predicted to gain under 4 meV more in the first or 8 meV in the second, and that gain is counted. One that runs out of steps may have up to 50 meV left. The size correction (after Kumagai and Oba) uses a static permittivity of 9.3 to 14.5 by axis. Of three sites it is on the one that is lowest at a charge of −1, by 0.15 and 0.36 eV in PBEsol. Its other charges were started only there, and on another site its levels may differ.", "VASP then ran HSE06 on two of the defect's structures and on the perfect cell, with the atoms held. Those are the states that were stable in r²SCAN or might become so, and the hybrid hasn't tested any other charge. The valence-band top is the perfect cell's highest level, moved by r²SCAN's step from its k-point to the true top, and the gap of 1.2 eV is HSE06's by our DFT code.", "A carrier is widely spread in the hybrid. In so small a cell its exchange with itself and the size correction then make its level too deep, so that isn't settled. In our tests such acceptors came out 0.15 to 0.35 eV deeper than measured.", "As the Fermi level rises through the gap, the defect's charge goes from 0 to −1. (0/−1) isn't settled, and came out 0.22 eV above the valence-band top and 1.00 eV below the conduction-band bottom. No positive state was found to be stable in the gap.", "Counting from the valence-band top, the study from r²SCAN+rVV10's energies, in the same gap, has (0/−1) shallow, about 0.06 eV from the valence-band top by a hydrogen-like model.", "At a charge of −1, it has 3 Ge at 2.61 to 2.65 Å, where As had 3 Ge at 2.47 Å, and lies 0.3 Å off the site. At a charge of 0, with one unpaired electron, it has 3 Ge at 2.62 to 2.67 Å, where As had 3 Ge at 2.47 Å, and lies 0.3 Å off the site.", "At a charge of 0 a carrier has a wide orbital, which in so small a cell gains up to 0.06 eV too much by exchange with itself, so it may be bound that much less.", "The remaining notes are on the crystal's structure and ground state.", "At its size, the gap in r²SCAN+rVV10 is typically 20 to 40% too narrow, by our tests, and can be under half the real one."], "on_the_method": {"known_error": "Only two deep acceptors' levels were checked, which were 0.06 and 0.13 eV deeper than measured."}}, "run_times": {"this_property": ["Our DFT code, r²SCAN single point (28 atoms, 12 k-points): 31 s on 4 vCPUs (Intel Xeon Platinum 8488C).", "Our DFT code, r²SCAN single point (28 atoms, 72 k-points): 12 s on 16 vCPUs (AMD EPYC).", "Our DFT code, r²SCAN single point with band energies, 2 runs (28 atoms): 16 s (32 k-points, bands at 4 k-points) and 25 s (12 k-points, bands at 46 k-points) on 16 vCPUs (AMD EPYC).", "Our DFT code, r²SCAN single point with band energies, 2 runs (28 atoms, 12 k-points): 27 s (bands at 15 k-points) and 34 s (bands at 7 k-points) on 4 vCPUs (Intel Xeon 6975P-C).", "Our DFT code, HSE06 single point with band energies (28 atoms, 18 k-points, bands at 4 k-points): 6.1 min on 32 vCPUs (AMD EPYC).", "Our DFT code, r²SCAN DFPT Γ-point phonons, permittivity and Born charges with their ground state (28 atoms, 32 k-points, 216-point k-mesh for the density and further k-points of its own for the field's response): 5.0 min on 32 vCPUs (AMD EPYC).", "pydefect, finite-size charge corrections, 10 runs: 2 to 3 s each on 4 vCPUs (AMD EPYC), summing to 28 s.", "Its runs, timed or not, include those on the perfect crystal, and the semilocal search for the defect's structures."]}}